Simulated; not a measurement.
{"material": "amorphous Ti₀.₆Be₀.₄O₁.₆ on GaN", "family": "amorphous insulators on GaN and silicon carbide", "design": {"channel": "GaN", "host": "Ti", "guest": "Be", "share": 0.4, "nitrogen": 0}, "what": "one periodic stack of amorphous Ti₀.₆Be₀.₄O₁.₆ and GaN(0001), with two interfaces", "formula": "Be18Ga120Ti27H18N120O81", "method": "Quenched from the melt with the learned potential PET-MAD, and partly relaxed in r²SCAN with the channel's inner planes held. The barriers use this stack's line-up, HSE06 edges for the channel, and dielectric-dependent PBE0 edges for the vibrating glass. The channel is two mirrored halves, whose backs are capped with hydrogen and face each other across a gap.", "check_against_measurements": {"summary": "Barriers for holes were compared with 18 photoemission values from three groups, mostly of simple oxides on GaN. A change of insulator within one group's values was 0.63 eV off, against 1.03 eV for predicting no change, but among the metal oxides alone it was hardly better than predicting no change. Barriers for electrons failed the same check (1.6 eV off, no better than no change), and oxynitrides, the interface's own dipole and the other properties are unchecked.", "properties": {"barrier for holes": {"bar": "missed, with an error in a change of 0.63 eV, where 0.5 was allowed and predicting no change gives 1.03", "least_change_taken_as_resolved": "0.65 eV"}}, "failed": {"barrier for electrons": "an error in a change of 1.63 eV, against a bar of 0.50 and 1.60 for predicting no change"}}, "known_limit": "Against 12 measured cases on GaN and SiC, ten of this method's conduction edges were within about 0.8 eV, as often high as low. MgO's was about 3 eV too low, and that of an oxide of Al and Ti 1.5 eV too high. So a change in the barrier for electrons between insulators was no better than predicting none.", "caveats": ["By our own rule, a cell is partly crystallised if its cations' strongest Bragg peak is over half a perfect crystal's. Glassy ones have 0.15 to 0.4 of it, and some lie between.", "The hybrid's gaps of these glasses can miss those of real films by about 2 eV either way. Silica's is 9.9 eV against a measured 8.9 (Afanas'ev and Stesmans, 2000), and MgO's barriers on GaN are 2.3 eV for holes and 0.1 for electrons, against a measured 1.2 and 2.8 (Supardan and colleagues, 2019)."], "against_photoemission": "This very pair wasn't compared. In the check's TiO₂ on GaN, the insulator's conduction edge over the channel's valence edge is 0.53 eV above one group's measured value, and the barrier for holes is 0.34 eV above one group's measured value. This design may miss by another amount.", "quench_ps": 13.8, "partly_crystallised": false, "strongest_bragg_peak_of_the_cations": 0.281, "barriers_ev": {"electrons": 0.772, "holes": 1.126}, "r2scan_gap_at_one_k_point_ev": 2.355, "largest_force_left_ev_angstrom": 0.096, "structure_from_learned_potential": {"lattice_angstrom": [[9.567, 5.524, 0.0], [-9.567, 5.524, 0.0], [0.0, 0.0, 44.556]], "sites_fractional": [["Ga", 0.9988, 0.5077, 0.6293], ["Ga", 0.1692, 0.8354, 0.6277], ["Ga", 0.999, 0.9966, 0.6333], ["Ga", 0.1613, 0.3347, 0.6304], ["Ga", 0.3307, 0.6671, 0.6287], ["Ga", 0.3331, 0.1682, 0.6277], ["Ga", 0.4961, 0.4999, 0.6283], ["Ga", 0.6658, 0.8323, 0.6342], ["Ga", 0.5008, 0.0027, 0.6284], ["Ga", 0.6668, 0.3341, 0.6292], ["Ga", 0.8312, 0.6688, 0.6305], ["Ga", 0.8357, 0.169, 0.6306], ["N", 0.1671, 0.668, 0.6139], ["N", 0.3352, 0.0024, 0.6135], ["N", 0.1619, 0.1666, 0.6168], ["N", 0.3277, 0.4992, 0.6145], ["N", 0.5016, 0.8335, 0.617], ["N", 0.5009, 0.3348, 0.6151], ["N", 0.6644, 0.6683, 0.6161], ["N", 0.8328, 0.9992, 0.6176], ["N", 0.6697, 0.1683, 0.6149], ["N", 0.8302, 0.5025, 0.6152], ["N", 0.0003, 0.8341, 0.6157], ["N", 0.9969, 0.3381, 0.6158], ["Ga", 0.1668, 0.6666, 0.5708], ["Ga", 0.3337, 0.0001, 0.5706], ["Ga", 0.1649, 0.1661, 0.5722], ["Ga", 0.332, 0.4996, 0.5712], ["Ga", 0.5012, 0.8332, 0.5722], ["Ga", 0.5006, 0.3336, 0.5712], ["Ga", 0.6668, 0.6676, 0.5721], ["Ga", 0.8331, 0.9993, 0.573], ["Ga", 0.6677, 0.1671, 0.5714], ["Ga", 0.833, 0.5007, 0.5716], ["Ga", 0.9998, 0.8337, 0.5719], ["Ga", 0.9994, 0.334, 0.5718], ["N", 0.0, 0.5, 0.5571], ["N", 0.1667, 0.8333, 0.5571], ["N", 0.0, 0.0, 0.5571], ["N", 0.1667, 0.3333, 0.5571], ["N", 0.3333, 0.6667, 0.5571], ["N", 0.3333, 0.1667, 0.5571], ["N", 0.5, 0.5, 0.5571], ["N", 0.6667, 0.8333, 0.5571], ["N", 0.5, 0.0, 0.5571], ["N", 0.6667, 0.3333, 0.5571], ["N", 0.8333, 0.6667, 0.5571], ["N", 0.8333, 0.1667, 0.5571], ["Ga", 0.0, 0.5, 0.5131], ["Ga", 0.1667, 0.8333, 0.5131], ["Ga", 0.0, 0.0, 0.5131], ["Ga", 0.1667, 0.3333, 0.5131], ["Ga", 0.3333, 0.6667, 0.5131], ["Ga", 0.3333, 0.1667, 0.5131], ["Ga", 0.5, 0.5, 0.5131], ["Ga", 0.6667, 0.8333, 0.5131], ["Ga", 0.5, 0.0, 0.5131], ["Ga", 0.6667, 0.3333, 0.5131], ["Ga", 0.8333, 0.6667, 0.5131], ["Ga", 0.8333, 0.1667, 0.5131], ["N", 0.1667, 0.6667, 0.4988], ["N", 0.3333, 1.0, 0.4988], ["N", 0.1667, 0.1667, 0.4988], ["N", 0.3333, 0.5, 0.4988], ["N", 0.5, 0.8333, 0.4988], ["N", 0.5, 0.3333, 0.4988], ["N", 0.6667, 0.6667, 0.4988], ["N", 0.8333, 1.0, 0.4988], ["N", 0.6667, 0.1667, 0.4988], ["N", 0.8333, 0.5, 0.4988], ["N", 0.0, 0.8333, 0.4988], ["N", 1.0, 0.3333, 0.4988], ["Ga", 0.1667, 0.6667, 0.4548], ["Ga", 0.3333, 1.0, 0.4548], ["Ga", 0.1667, 0.1667, 0.4548], ["Ga", 0.3333, 0.5, 0.4548], ["Ga", 0.5, 0.8333, 0.4548], ["Ga", 0.5, 0.3333, 0.4548], ["Ga", 0.6667, 0.6667, 0.4548], ["Ga", 0.8333, 1.0, 0.4548], ["Ga", 0.6667, 0.1667, 0.4548], ["Ga", 0.8333, 0.5, 0.4548], ["Ga", 0.0, 0.8333, 0.4548], ["Ga", 1.0, 0.3333, 0.4548], ["N", 0.0, 0.5, 0.4405], ["N", 0.1667, 0.8333, 0.4405], ["N", 0.0, 0.0, 0.4405], ["N", 0.1667, 0.3333, 0.4405], ["N", 0.3333, 0.6667, 0.4405], ["N", 0.3333, 0.1667, 0.4405], ["N", 0.5, 0.5, 0.4405], ["N", 0.6667, 0.8333, 0.4405], ["N", 0.5, 0.0, 0.4405], ["N", 0.6667, 0.3333, 0.4405], ["N", 0.8333, 0.6667, 0.4405], ["N", 0.8333, 0.1667, 0.4405], ["Ga", 0.0, 0.5, 0.3966], ["Ga", 0.1667, 0.8333, 0.3966], ["Ga", 0.0, 0.0, 0.3966], ["Ga", 0.1667, 0.3333, 0.3966], ["Ga", 0.3333, 0.6667, 0.3966], ["Ga", 0.3333, 0.1667, 0.3966], ["Ga", 0.5, 0.5, 0.3966], ["Ga", 0.6667, 0.8333, 0.3966], ["Ga", 0.5, 0.0, 0.3966], ["Ga", 0.6667, 0.3333, 0.3966], ["Ga", 0.8333, 0.6667, 0.3966], ["Ga", 0.8333, 0.1667, 0.3966], ["N", 0.1667, 0.6667, 0.3822], ["N", 0.3333, 1.0, 0.3822], ["N", 0.1667, 0.1667, 0.3822], ["N", 0.3333, 0.5, 0.3822], ["N", 0.5, 0.8333, 0.3822], ["N", 0.5, 0.3333, 0.3822], ["N", 0.6667, 0.6667, 0.3822], ["N", 0.8333, 1.0, 0.3822], ["N", 0.6667, 0.1667, 0.3822], ["N", 0.8333, 0.5, 0.3822], ["N", 0.0, 0.8333, 0.3822], ["N", 1.0, 0.3333, 0.3822], ["H", 0.3333, 1.0, 0.3593], ["H", 0.1667, 0.1667, 0.3593], ["H", 0.3333, 0.5, 0.3593], ["H", 0.5, 0.8333, 0.3593], ["H", 0.6667, 0.6667, 0.3593], ["H", 0.6667, 0.1667, 0.3593], ["H", 0.8333, 0.5, 0.3593], ["H", 0.0, 0.8333, 0.3593], ["H", 1.0, 0.3333, 0.3593], ["Ga", 0.9958, 0.4964, 0.9997], ["Ga", 0.161, 0.8235, 0.0014], ["Ga", 0.0005, 0.9952, 0.0007], ["Ga", 0.1636, 0.3283, 0.0008], ["Ga", 0.3354, 0.6682, 0.9994], ["Ga", 0.3295, 0.1575, 0.0005], ["Ga", 0.4917, 0.4888, 0.9985], ["Ga", 0.6644, 0.8318, 0.0012], ["Ga", 0.4968, 0.9949, 0.003], ["Ga", 0.661, 0.3249, 0.9997], ["Ga", 0.8203, 0.6522, 0.9979], ["Ga", 0.8333, 0.1608, 0.0001], ["N", 0.1648, 0.6601, 0.0143], ["N", 0.3267, 0.991, 0.0155], ["N", 0.1659, 0.162, 0.0152], ["N", 0.3308, 0.4978, 0.0133], ["N", 0.499, 0.8306, 0.0164], ["N", 0.495, 0.3256, 0.0146], ["N", 0.6585, 0.659, 0.0129], ["N", 0.8348, 0.9955, 0.015], ["N", 0.6678, 0.1631, 0.0144], ["N", 0.8267, 0.4922, 0.0142], ["N", 0.9898, 0.8214, 0.0133], ["N", 0.9983, 0.3316, 0.0141], ["Ga", 0.1669, 0.6656, 0.0581], ["Ga", 0.3324, 0.9991, 0.0589], ["Ga", 0.1669, 0.1661, 0.0586], ["Ga", 0.3336, 0.5002, 0.0576], ["Ga", 0.4998, 0.8327, 0.0591], ["Ga", 0.4995, 0.3326, 0.0582], ["Ga", 0.6657, 0.6654, 0.0575], ["Ga", 0.8337, 0.9996, 0.0584], ["Ga", 0.6676, 0.167, 0.0583], ["Ga", 0.8325, 0.4992, 0.0579], ["Ga", 0.998, 0.8314, 0.0578], ["Ga", 1.0, 0.3335, 0.058], ["N", 0.0, 0.5, 0.0727], ["N", 0.1667, 0.8333, 0.0727], ["N", 0.0, 0.0, 0.0727], ["N", 0.1667, 0.3333, 0.0727], ["N", 0.3333, 0.6667, 0.0727], ["N", 0.3333, 0.1667, 0.0727], ["N", 0.5, 0.5, 0.0727], ["N", 0.6667, 0.8333, 0.0727], ["N", 0.5, 0.0, 0.0727], ["N", 0.6667, 0.3333, 0.0727], ["N", 0.8333, 0.6667, 0.0727], ["N", 0.8333, 0.1667, 0.0727], ["Ga", 0.0, 0.5, 0.1166], ["Ga", 0.1667, 0.8333, 0.1166], ["Ga", 0.0, 0.0, 0.1166], ["Ga", 0.1667, 0.3333, 0.1166], ["Ga", 0.3333, 0.6667, 0.1166], ["Ga", 0.3333, 0.1667, 0.1166], ["Ga", 0.5, 0.5, 0.1166], ["Ga", 0.6667, 0.8333, 0.1166], ["Ga", 0.5, 0.0, 0.1166], ["Ga", 0.6667, 0.3333, 0.1166], ["Ga", 0.8333, 0.6667, 0.1166], ["Ga", 0.8333, 0.1667, 0.1166], ["N", 0.1667, 0.6667, 0.1309], ["N", 0.3333, 1.0, 0.1309], ["N", 0.1667, 0.1667, 0.1309], ["N", 0.3333, 0.5, 0.1309], ["N", 0.5, 0.8333, 0.1309], ["N", 0.5, 0.3333, 0.1309], ["N", 0.6667, 0.6667, 0.1309], ["N", 0.8333, 1.0, 0.1309], ["N", 0.6667, 0.1667, 0.1309], ["N", 0.8333, 0.5, 0.1309], ["N", 0.0, 0.8333, 0.1309], ["N", 1.0, 0.3333, 0.1309], ["Ga", 0.1667, 0.6667, 0.1749], ["Ga", 0.3333, 1.0, 0.1749], ["Ga", 0.1667, 0.1667, 0.1749], ["Ga", 0.3333, 0.5, 0.1749], ["Ga", 0.5, 0.8333, 0.1749], ["Ga", 0.5, 0.3333, 0.1749], ["Ga", 0.6667, 0.6667, 0.1749], ["Ga", 0.8333, 1.0, 0.1749], ["Ga", 0.6667, 0.1667, 0.1749], ["Ga", 0.8333, 0.5, 0.1749], ["Ga", 0.0, 0.8333, 0.1749], ["Ga", 1.0, 0.3333, 0.1749], ["N", 0.0, 0.5, 0.1892], ["N", 0.1667, 0.8333, 0.1892], ["N", 0.0, 0.0, 0.1892], ["N", 0.1667, 0.3333, 0.1892], ["N", 0.3333, 0.6667, 0.1892], ["N", 0.3333, 0.1667, 0.1892], ["N", 0.5, 0.5, 0.1892], ["N", 0.6667, 0.8333, 0.1892], ["N", 0.5, 0.0, 0.1892], ["N", 0.6667, 0.3333, 0.1892], ["N", 0.8333, 0.6667, 0.1892], ["N", 0.8333, 0.1667, 0.1892], ["Ga", 0.0, 0.5, 0.2332], ["Ga", 0.1667, 0.8333, 0.2332], ["Ga", 0.0, 0.0, 0.2332], ["Ga", 0.1667, 0.3333, 0.2332], ["Ga", 0.3333, 0.6667, 0.2332], ["Ga", 0.3333, 0.1667, 0.2332], ["Ga", 0.5, 0.5, 0.2332], ["Ga", 0.6667, 0.8333, 0.2332], ["Ga", 0.5, 0.0, 0.2332], ["Ga", 0.6667, 0.3333, 0.2332], ["Ga", 0.8333, 0.6667, 0.2332], ["Ga", 0.8333, 0.1667, 0.2332], ["N", 0.1667, 0.6667, 0.2475], ["N", 0.3333, 1.0, 0.2475], ["N", 0.1667, 0.1667, 0.2475], ["N", 0.3333, 0.5, 0.2475], ["N", 0.5, 0.8333, 0.2475], ["N", 0.5, 0.3333, 0.2475], ["N", 0.6667, 0.6667, 0.2475], ["N", 0.8333, 1.0, 0.2475], ["N", 0.6667, 0.1667, 0.2475], ["N", 0.8333, 0.5, 0.2475], ["N", 0.0, 0.8333, 0.2475], ["N", 1.0, 0.3333, 0.2475], ["H", 0.3333, 1.0, 0.2704], ["H", 0.1667, 0.1667, 0.2704], ["H", 0.3333, 0.5, 0.2704], ["H", 0.5, 0.8333, 0.2704], ["H", 0.6667, 0.6667, 0.2704], ["H", 0.6667, 0.1667, 0.2704], ["H", 0.8333, 0.5, 0.2704], ["H", 0.0, 0.8333, 0.2704], ["H", 1.0, 0.3333, 0.2704], ["Ti", 0.5021, 0.0137, 0.748], ["O", 0.187, 0.9996, 0.7155], ["O", 0.1105, 0.6263, 0.9042], ["O", 0.6482, 0.8036, 0.7655], ["Ti", 0.9405, 0.6199, 0.7585], ["O", 0.788, 0.4209, 0.7712], ["O", 0.0264, 0.2575, 0.904], ["O", 0.8726, 0.1613, 0.96], ["O", 0.4373, 0.0648, 0.8572], ["O", 0.9709, 0.6292, 0.854], ["Ti", 0.4728, 0.1244, 0.9347], ["Be", 0.9024, 0.6043, 0.6861], ["O", 0.0701, 0.8175, 0.7618], ["O", 0.6602, 0.8643, 0.9611], ["Ti", 0.5986, 0.0684, 0.8691], ["O", 0.0384, 0.0141, 0.9589], ["Be", 0.326, 0.2135, 0.7924], ["O", 0.9011, 0.2633, 0.804], ["Be", 0.8335, 0.8195, 0.6864], ["O", 0.3222, 0.1159, 0.9593], ["O", 0.3091, 0.6512, 0.6711], ["O", 0.2758, 0.2781, 0.9113], ["O", 0.527, 0.7544, 0.9078], ["Be", 0.0741, 0.0357, 0.7019], ["O", 0.8054, 0.8215, 0.723], ["Be", 0.3085, 0.3398, 0.9433], ["O", 0.9798, 0.9597, 0.6742], ["O", 0.5949, 0.9359, 0.8433], ["O", 0.3417, 0.7164, 0.8612], ["O", 0.8396, 0.1825, 0.6731], ["Ti", 0.3312, 0.0122, 0.6897], ["O", 0.0171, 0.3023, 0.7515], ["Be", 0.7493, 0.985, 0.8341], ["O", 0.3287, 0.142, 0.6683], ["Ti", 0.5283, 0.2742, 0.8413], ["Ti", 0.8299, 0.854, 0.7762], ["O", 0.812, 0.2594, 0.7224], ["O", 0.1365, 0.3464, 0.6717], ["O", 0.3755, 0.2643, 0.8595], ["Ti", 0.462, 0.6077, 0.8848], ["O", 0.1333, 0.8106, 0.9593], ["O", 0.9442, 0.613, 0.7195], ["O", 0.3288, 0.978, 0.7663], ["Be", 0.9582, 0.1219, 0.8807], ["O", 0.9602, 0.3977, 0.8638], ["O", 0.9944, 0.8435, 0.8138], ["Ti", 0.1741, 0.5747, 0.87], ["O", 0.4994, 0.0053, 0.9617], ["O", 0.7959, 0.6537, 0.7747], ["O", 0.2597, 0.4783, 0.8847], ["Ti", 0.0001, 0.279, 0.7039], ["O", 0.4472, 0.4799, 0.6678], ["Be", 0.2074, 0.136, 0.8465], ["O", 0.2079, 0.7776, 0.8127], ["O", 0.5211, 0.2756, 0.909], ["Ti", 0.5191, 0.8543, 0.9406], ["O", 0.687, 0.3274, 0.6708], ["Ti", 0.8237, 0.2762, 0.7655], ["Ti", 0.2312, 0.6221, 0.7984], ["Be", 0.1979, 0.896, 0.7388], ["O", 0.0707, 0.5643, 0.7706], ["O", 0.7666, 0.5963, 0.9571], ["O", 0.8087, 0.4988, 0.9064], ["O", 0.036, 0.1427, 0.7173], ["Ti", 0.3706, 0.4333, 0.7534], ["O", 0.8362, 0.7918, 0.8681], ["Ti", 0.9837, 0.6261, 0.9291], ["O", 0.847, 0.1096, 0.8555], ["O", 0.6206, 0.303, 0.9584], ["O", 0.4933, 0.29, 0.8013], ["O", 0.1701, 0.3044, 0.9599], ["Be", 0.8989, 0.8633, 0.8996], ["O", 0.5162, 0.5482, 0.7874], ["Be", 0.0592, 0.1757, 0.7543], ["O", 0.683, 0.8187, 0.6757], ["Ti", 0.628, 0.7948, 0.7186], ["O", 0.1107, 0.2091, 0.8567], ["O", 0.2147, 0.8432, 0.6679], ["O", 0.2838, 0.3608, 0.7187], ["Ti", 0.6266, 0.4679, 0.778], ["O", 0.4678, 0.6196, 0.7215], ["O", 0.1343, 0.4992, 0.7144], ["Be", 0.7187, 0.7656, 0.8446], ["O", 0.6891, 0.2532, 0.8573], ["Be", 0.3009, 0.0096, 0.8764], ["O", 0.5278, 0.4971, 0.9003], ["O", 0.269, 0.5254, 0.7676], ["Be", 0.1785, 0.3092, 0.8897], ["O", 0.1573, 0.9774, 0.8636], ["O", 0.6512, 0.1258, 0.772], ["O", 0.9947, 0.8109, 0.914], ["Be", 0.4159, 0.3217, 0.8938], ["O", 0.4631, 0.4358, 0.9574], ["O", 0.5591, 0.6842, 0.85], ["Ti", 0.8213, 0.4582, 0.8663], ["O", 0.1578, 0.4908, 0.828], ["O", 0.7688, 0.871, 0.8178], ["Be", 0.1233, 0.4729, 0.7501], ["Be", 0.53, 0.696, 0.7864], ["O", 0.9836, 0.5229, 0.9592], ["O", 0.5039, 0.1249, 0.7183], ["Ti", 0.1476, 0.9519, 0.9374], ["Ti", 0.9997, 0.8073, 0.8515], ["O", 0.5639, 0.0313, 0.9087], ["Ti", 0.6725, 0.1829, 0.6901], ["O", 0.3035, 0.0001, 0.9111], ["O", 0.2383, 0.0907, 0.8134], ["O", 0.926, 0.0086, 0.9057], ["Ti", 0.9922, 0.2897, 0.8375], ["O", 0.5733, 0.9269, 0.7256], ["O", 0.672, 0.4573, 0.846], ["O", 0.0058, 0.5684, 0.6689], ["O", 0.4273, 0.7283, 0.8043], ["O", 0.5326, 0.4081, 0.7455], ["Ti", 0.6276, 0.4527, 0.9344], ["Ti", 0.1759, 0.6698, 0.6937], ["Ti", 0.0017, 0.1575, 0.9381], ["O", 0.3705, 0.7167, 0.9597], ["O", 0.8323, 0.6789, 0.6721], ["O", 0.5157, 0.0311, 0.6696], ["O", 0.2482, 0.2634, 0.7716], ["Ti", 0.3328, 0.499, 0.6917], ["Be", 0.4764, 0.7738, 0.8382], ["O", 0.2616, 0.8123, 0.7211], ["Ti", 0.1836, 0.9098, 0.7959], ["O", 0.9554, 0.0294, 0.7705]]}, "structure_after_r2scan": {"lattice_angstrom": [[9.567, 5.524, 0.0], [-9.567, 5.524, 0.0], [0.0, 0.0, 44.556]], "sites_fractional": [["Ga", 0.0022, 0.5109, 0.6292], ["Ga", 0.1713, 0.8382, 0.6276], ["Ga", 0.0028, 0.0012, 0.6318], ["Ga", 0.165, 0.3397, 0.6301], ["Ga", 0.3328, 0.6702, 0.6292], ["Ga", 0.3354, 0.1711, 0.6272], ["Ga", 0.4978, 0.5028, 0.6289], ["Ga", 0.6699, 0.8362, 0.6337], ["Ga", 0.5033, 0.0062, 0.6285], ["Ga", 0.6692, 0.3372, 0.6287], ["Ga", 0.8342, 0.6714, 0.6301], ["Ga", 0.8384, 0.1728, 0.63], ["N", 0.1701, 0.6715, 0.6138], ["N", 0.3373, 0.0049, 0.6134], ["N", 0.1654, 0.1714, 0.6164], ["N", 0.3308, 0.5032, 0.6145], ["N", 0.5043, 0.8366, 0.6172], ["N", 0.5031, 0.3384, 0.6151], ["N", 0.6667, 0.6706, 0.6163], ["N", 0.8354, 0.0029, 0.6171], ["N", 0.6718, 0.1713, 0.6147], ["N", 0.8333, 0.5054, 0.6151], ["N", 0.0027, 0.8368, 0.6152], ["N", 0.0002, 0.3414, 0.6155], ["Ga", 0.1672, 0.6671, 0.5708], ["Ga", 0.3339, 0.0002, 0.5706], ["Ga", 0.1654, 0.1669, 0.572], ["Ga", 0.3324, 0.5002, 0.5713], ["Ga", 0.5013, 0.8336, 0.5723], ["Ga", 0.5009, 0.3343, 0.5712], ["Ga", 0.6669, 0.6678, 0.5722], ["Ga", 0.8333, 0.9999, 0.5727], ["Ga", 0.6678, 0.1673, 0.5713], ["Ga", 0.8335, 0.5011, 0.5715], ["Ga", 0.0002, 0.8339, 0.5716], ["Ga", 0.9999, 0.3345, 0.5717], ["N", 0.0, 0.5, 0.5571], ["N", 0.1667, 0.8333, 0.5571], ["N", 0.0, 0.0, 0.5571], ["N", 0.1667, 0.3333, 0.5571], ["N", 0.3333, 0.6667, 0.5571], ["N", 0.3333, 0.1667, 0.5571], ["N", 0.5, 0.5, 0.5571], ["N", 0.6667, 0.8333, 0.5571], ["N", 0.5, 0.0, 0.5571], ["N", 0.6667, 0.3333, 0.5571], ["N", 0.8333, 0.6667, 0.5571], ["N", 0.8333, 0.1667, 0.5571], ["Ga", 0.0, 0.5, 0.5131], ["Ga", 0.1667, 0.8333, 0.5131], ["Ga", 0.0, 0.0, 0.5131], ["Ga", 0.1667, 0.3333, 0.5131], ["Ga", 0.3333, 0.6667, 0.5131], ["Ga", 0.3333, 0.1667, 0.5131], ["Ga", 0.5, 0.5, 0.5131], ["Ga", 0.6667, 0.8333, 0.5131], ["Ga", 0.5, 0.0, 0.5131], ["Ga", 0.6667, 0.3333, 0.5131], ["Ga", 0.8333, 0.6667, 0.5131], ["Ga", 0.8333, 0.1667, 0.5131], ["N", 0.1667, 0.6667, 0.4988], ["N", 0.3333, 1.0, 0.4988], ["N", 0.1667, 0.1667, 0.4988], ["N", 0.3333, 0.5, 0.4988], ["N", 0.5, 0.8333, 0.4988], ["N", 0.5, 0.3333, 0.4988], ["N", 0.6667, 0.6667, 0.4988], ["N", 0.8333, 1.0, 0.4988], ["N", 0.6667, 0.1667, 0.4988], ["N", 0.8333, 0.5, 0.4988], ["N", 0.0, 0.8333, 0.4988], ["N", 1.0, 0.3333, 0.4988], ["Ga", 0.1667, 0.6667, 0.4548], ["Ga", 0.3333, 1.0, 0.4548], ["Ga", 0.1667, 0.1667, 0.4548], ["Ga", 0.3333, 0.5, 0.4548], ["Ga", 0.5, 0.8333, 0.4548], ["Ga", 0.5, 0.3333, 0.4548], ["Ga", 0.6667, 0.6667, 0.4548], ["Ga", 0.8333, 1.0, 0.4548], ["Ga", 0.6667, 0.1667, 0.4548], ["Ga", 0.8333, 0.5, 0.4548], ["Ga", 0.0, 0.8333, 0.4548], ["Ga", 1.0, 0.3333, 0.4548], ["N", 0.0, 0.5, 0.4405], ["N", 0.1667, 0.8333, 0.4405], ["N", 0.0, 0.0, 0.4405], ["N", 0.1667, 0.3333, 0.4405], ["N", 0.3333, 0.6667, 0.4405], ["N", 0.3333, 0.1667, 0.4405], ["N", 0.5, 0.5, 0.4405], ["N", 0.6667, 0.8333, 0.4405], ["N", 0.5, 0.0, 0.4405], ["N", 0.6667, 0.3333, 0.4405], ["N", 0.8333, 0.6667, 0.4405], ["N", 0.8333, 0.1667, 0.4405], ["Ga", 0.0, 0.5, 0.3966], ["Ga", 0.1667, 0.8333, 0.3966], ["Ga", 0.0, 0.0, 0.3966], ["Ga", 0.1667, 0.3333, 0.3966], ["Ga", 0.3333, 0.6667, 0.3966], ["Ga", 0.3333, 0.1667, 0.3966], ["Ga", 0.5, 0.5, 0.3966], ["Ga", 0.6667, 0.8333, 0.3966], ["Ga", 0.5, 0.0, 0.3966], ["Ga", 0.6667, 0.3333, 0.3966], ["Ga", 0.8333, 0.6667, 0.3966], ["Ga", 0.8333, 0.1667, 0.3966], ["N", 0.1667, 0.6667, 0.3822], ["N", 0.3333, 1.0, 0.3822], ["N", 0.1667, 0.1667, 0.3822], ["N", 0.3333, 0.5, 0.3822], ["N", 0.5, 0.8333, 0.3822], ["N", 0.5, 0.3333, 0.3822], ["N", 0.6667, 0.6667, 0.3822], ["N", 0.8333, 1.0, 0.3822], ["N", 0.6667, 0.1667, 0.3822], ["N", 0.8333, 0.5, 0.3822], ["N", 0.0, 0.8333, 0.3822], ["N", 1.0, 0.3333, 0.3822], ["H", 0.3333, 1.0, 0.3593], ["H", 0.1667, 0.1667, 0.3593], ["H", 0.3333, 0.5, 0.3593], ["H", 0.5, 0.8333, 0.3593], ["H", 0.6667, 0.6667, 0.3593], ["H", 0.6667, 0.1667, 0.3593], ["H", 0.8333, 0.5, 0.3593], ["H", 0.0, 0.8333, 0.3593], ["H", 1.0, 0.3333, 0.3593], ["Ga", 0.9974, 0.4976, 0.9999], ["Ga", 0.1625, 0.8252, 0.0013], ["Ga", 0.0022, 0.9972, 0.0002], ["Ga", 0.1658, 0.3297, 0.0004], ["Ga", 0.3363, 0.6693, 0.9995], ["Ga", 0.3312, 0.1595, 0.0006], ["Ga", 0.494, 0.4905, 0.9986], ["Ga", 0.6659, 0.8331, 0.0011], ["Ga", 0.4982, 0.9965, 0.0035], ["Ga", 0.6631, 0.3266, 0.0002], ["Ga", 0.823, 0.6547, 0.9981], ["Ga", 0.8355, 0.1624, 0.9993], ["N", 0.1662, 0.6621, 0.0144], ["N", 0.3277, 0.9925, 0.0156], ["N", 0.1672, 0.1633, 0.0151], ["N", 0.3325, 0.4991, 0.0133], ["N", 0.5005, 0.8319, 0.0165], ["N", 0.4968, 0.327, 0.0148], ["N", 0.6604, 0.6606, 0.013], ["N", 0.8367, 0.9974, 0.0146], ["N", 0.6701, 0.1645, 0.0144], ["N", 0.8287, 0.4941, 0.0143], ["N", 0.9921, 0.8241, 0.0132], ["N", 0.0002, 0.3324, 0.0139], ["Ga", 0.167, 0.666, 0.0582], ["Ga", 0.3323, 0.9993, 0.0589], ["Ga", 0.1669, 0.1663, 0.0584], ["Ga", 0.3336, 0.5003, 0.0576], ["Ga", 0.4999, 0.8327, 0.0592], ["Ga", 0.4996, 0.3327, 0.0582], ["Ga", 0.6658, 0.6655, 0.0575], ["Ga", 0.834, 0.0, 0.0582], ["Ga", 0.6682, 0.1673, 0.0583], ["Ga", 0.8327, 0.4995, 0.058], ["Ga", 0.9981, 0.8319, 0.0577], ["Ga", 0.0001, 0.3335, 0.0579], ["N", 0.0, 0.5, 0.0727], ["N", 0.1667, 0.8333, 0.0727], ["N", 0.0, 0.0, 0.0727], ["N", 0.1667, 0.3333, 0.0727], ["N", 0.3333, 0.6667, 0.0727], ["N", 0.3333, 0.1667, 0.0727], ["N", 0.5, 0.5, 0.0727], ["N", 0.6667, 0.8333, 0.0727], ["N", 0.5, 0.0, 0.0727], ["N", 0.6667, 0.3333, 0.0727], ["N", 0.8333, 0.6667, 0.0727], ["N", 0.8333, 0.1667, 0.0727], ["Ga", 0.0, 0.5, 0.1166], ["Ga", 0.1667, 0.8333, 0.1166], ["Ga", 0.0, 0.0, 0.1166], ["Ga", 0.1667, 0.3333, 0.1166], ["Ga", 0.3333, 0.6667, 0.1166], ["Ga", 0.3333, 0.1667, 0.1166], ["Ga", 0.5, 0.5, 0.1166], ["Ga", 0.6667, 0.8333, 0.1166], ["Ga", 0.5, 0.0, 0.1166], ["Ga", 0.6667, 0.3333, 0.1166], ["Ga", 0.8333, 0.6667, 0.1166], ["Ga", 0.8333, 0.1667, 0.1166], ["N", 0.1667, 0.6667, 0.1309], ["N", 0.3333, 1.0, 0.1309], ["N", 0.1667, 0.1667, 0.1309], ["N", 0.3333, 0.5, 0.1309], ["N", 0.5, 0.8333, 0.1309], ["N", 0.5, 0.3333, 0.1309], ["N", 0.6667, 0.6667, 0.1309], ["N", 0.8333, 1.0, 0.1309], ["N", 0.6667, 0.1667, 0.1309], ["N", 0.8333, 0.5, 0.1309], ["N", 0.0, 0.8333, 0.1309], ["N", 1.0, 0.3333, 0.1309], ["Ga", 0.1667, 0.6667, 0.1749], ["Ga", 0.3333, 1.0, 0.1749], ["Ga", 0.1667, 0.1667, 0.1749], ["Ga", 0.3333, 0.5, 0.1749], ["Ga", 0.5, 0.8333, 0.1749], ["Ga", 0.5, 0.3333, 0.1749], ["Ga", 0.6667, 0.6667, 0.1749], ["Ga", 0.8333, 1.0, 0.1749], ["Ga", 0.6667, 0.1667, 0.1749], ["Ga", 0.8333, 0.5, 0.1749], ["Ga", 0.0, 0.8333, 0.1749], ["Ga", 1.0, 0.3333, 0.1749], ["N", 0.0, 0.5, 0.1892], ["N", 0.1667, 0.8333, 0.1892], ["N", 0.0, 0.0, 0.1892], ["N", 0.1667, 0.3333, 0.1892], ["N", 0.3333, 0.6667, 0.1892], ["N", 0.3333, 0.1667, 0.1892], ["N", 0.5, 0.5, 0.1892], ["N", 0.6667, 0.8333, 0.1892], ["N", 0.5, 0.0, 0.1892], ["N", 0.6667, 0.3333, 0.1892], ["N", 0.8333, 0.6667, 0.1892], ["N", 0.8333, 0.1667, 0.1892], ["Ga", 0.0, 0.5, 0.2332], ["Ga", 0.1667, 0.8333, 0.2332], ["Ga", 0.0, 0.0, 0.2332], ["Ga", 0.1667, 0.3333, 0.2332], ["Ga", 0.3333, 0.6667, 0.2332], ["Ga", 0.3333, 0.1667, 0.2332], ["Ga", 0.5, 0.5, 0.2332], ["Ga", 0.6667, 0.8333, 0.2332], ["Ga", 0.5, 0.0, 0.2332], ["Ga", 0.6667, 0.3333, 0.2332], ["Ga", 0.8333, 0.6667, 0.2332], ["Ga", 0.8333, 0.1667, 0.2332], ["N", 0.1667, 0.6667, 0.2475], ["N", 0.3333, 1.0, 0.2475], ["N", 0.1667, 0.1667, 0.2475], ["N", 0.3333, 0.5, 0.2475], ["N", 0.5, 0.8333, 0.2475], ["N", 0.5, 0.3333, 0.2475], ["N", 0.6667, 0.6667, 0.2475], ["N", 0.8333, 1.0, 0.2475], ["N", 0.6667, 0.1667, 0.2475], ["N", 0.8333, 0.5, 0.2475], ["N", 0.0, 0.8333, 0.2475], ["N", 1.0, 0.3333, 0.2475], ["H", 0.3333, 1.0, 0.2704], ["H", 0.1667, 0.1667, 0.2704], ["H", 0.3333, 0.5, 0.2704], ["H", 0.5, 0.8333, 0.2704], ["H", 0.6667, 0.6667, 0.2704], ["H", 0.6667, 0.1667, 0.2704], ["H", 0.8333, 0.5, 0.2704], ["H", 0.0, 0.8333, 0.2704], ["H", 1.0, 0.3333, 0.2704], ["Ti", 0.509, 0.0306, 0.7475], ["O", 0.1933, 0.0152, 0.7149], ["O", 0.1171, 0.6307, 0.9054], ["O", 0.6717, 0.8243, 0.7617], ["Ti", 0.9674, 0.6385, 0.7578], ["O", 0.812, 0.4439, 0.7695], ["O", 0.0372, 0.2662, 0.9033], ["O", 0.8753, 0.1649, 0.9591], ["O", 0.4479, 0.0784, 0.8582], ["O", 0.9982, 0.6447, 0.8554], ["Ti", 0.4803, 0.1313, 0.9358], ["Be", 0.9181, 0.6182, 0.6857], ["O", 0.0828, 0.8398, 0.7614], ["O", 0.6615, 0.8646, 0.9611], ["Ti", 0.6034, 0.0783, 0.871], ["O", 0.041, 0.0174, 0.9583], ["Be", 0.3664, 0.2351, 0.7958], ["O", 0.9117, 0.2832, 0.8032], ["Be", 0.8474, 0.8312, 0.6842], ["O", 0.3255, 0.1222, 0.9593], ["O", 0.3104, 0.6593, 0.6713], ["O", 0.2891, 0.2923, 0.9109], ["O", 0.5271, 0.763, 0.9079], ["Be", 0.0826, 0.0502, 0.7004], ["O", 0.8331, 0.842, 0.7212], ["Be", 0.316, 0.3451, 0.9435], ["O", 0.9911, 0.97, 0.6726], ["O", 0.6078, 0.946, 0.847], ["O", 0.3426, 0.7334, 0.86], ["O", 0.8462, 0.1955, 0.6721], ["Ti", 0.3374, 0.0213, 0.6894], ["O", 0.0242, 0.3154, 0.7508], ["Be", 0.7557, 0.9836, 0.8342], ["O", 0.3334, 0.1498, 0.6677], ["Ti", 0.5532, 0.2947, 0.8436], ["Ti", 0.8534, 0.8611, 0.7623], ["O", 0.8214, 0.2758, 0.7213], ["O", 0.1448, 0.3592, 0.6714], ["O", 0.3962, 0.2848, 0.8597], ["Ti", 0.4684, 0.6091, 0.8873], ["O", 0.1346, 0.8128, 0.9592], ["O", 0.9804, 0.6428, 0.7179], ["O", 0.341, 0.0031, 0.7652], ["Be", 0.9774, 0.1326, 0.8789], ["O", 0.9751, 0.4056, 0.8631], ["O", 0.0167, 0.8556, 0.8161], ["Ti", 0.1808, 0.5882, 0.8695], ["O", 0.4984, 0.0061, 0.9625], ["O", 0.8232, 0.6741, 0.7729], ["O", 0.2696, 0.4919, 0.8845], ["Ti", 0.0061, 0.2993, 0.7024], ["O", 0.4503, 0.4886, 0.6683], ["Be", 0.2273, 0.1545, 0.8469], ["O", 0.2348, 0.8005, 0.8099], ["O", 0.5302, 0.282, 0.9093], ["Ti", 0.5191, 0.8565, 0.9415], ["O", 0.6897, 0.3332, 0.6702], ["Ti", 0.8349, 0.2926, 0.765], ["Ti", 0.2622, 0.6446, 0.7994], ["Be", 0.2115, 0.9197, 0.7391], ["O", 0.0926, 0.585, 0.7704], ["O", 0.7763, 0.6036, 0.9572], ["O", 0.8203, 0.5072, 0.9072], ["O", 0.0368, 0.1559, 0.7143], ["Ti", 0.4004, 0.4631, 0.7567], ["O", 0.8431, 0.7987, 0.8677], ["Ti", 0.9935, 0.633, 0.9304], ["O", 0.8734, 0.1147, 0.8514], ["O", 0.6266, 0.3059, 0.9589], ["O", 0.5307, 0.308, 0.8032], ["O", 0.1755, 0.3072, 0.9595], ["Be", 0.9051, 0.8703, 0.8992], ["O", 0.5566, 0.5835, 0.7893], ["Be", 0.0317, 0.1746, 0.7494], ["O", 0.6988, 0.8322, 0.6752], ["Ti", 0.6353, 0.8155, 0.7176], ["O", 0.1325, 0.2262, 0.8569], ["O", 0.2153, 0.8498, 0.668], ["O", 0.3008, 0.3832, 0.7222], ["Ti", 0.653, 0.4932, 0.7793], ["O", 0.4809, 0.6484, 0.7192], ["O", 0.1448, 0.5113, 0.7146], ["Be", 0.718, 0.7616, 0.8453], ["O", 0.705, 0.2652, 0.8601], ["Be", 0.3116, 0.0218, 0.8775], ["O", 0.5462, 0.507, 0.9016], ["O", 0.2875, 0.5472, 0.7677], ["Be", 0.1912, 0.3228, 0.8893], ["O", 0.1718, 0.9946, 0.8643], ["O", 0.6601, 0.1416, 0.7706], ["O", 0.0045, 0.8195, 0.9126], ["Be", 0.4291, 0.3319, 0.8943], ["O", 0.4698, 0.4404, 0.9576], ["O", 0.5586, 0.6847, 0.8527], ["Ti", 0.8431, 0.4715, 0.8678], ["O", 0.1735, 0.5058, 0.8275], ["O", 0.7403, 0.8519, 0.8169], ["Be", 0.1404, 0.4886, 0.7507], ["Be", 0.5975, 0.7491, 0.7939], ["O", 0.9894, 0.5237, 0.9596], ["O", 0.5118, 0.1411, 0.7178], ["Ti", 0.1523, 0.957, 0.9374], ["Ti", 0.0149, 0.8198, 0.8538], ["O", 0.5691, 0.0402, 0.9105], ["Ti", 0.6786, 0.1925, 0.6901], ["O", 0.3102, 0.0065, 0.9119], ["O", 0.2626, 0.1091, 0.8143], ["O", 0.9382, 0.0182, 0.9044], ["Ti", 0.0077, 0.3011, 0.8358], ["O", 0.5865, 0.9487, 0.723], ["O", 0.7011, 0.4777, 0.847], ["O", 0.0125, 0.5715, 0.6686], ["O", 0.4561, 0.749, 0.8056], ["O", 0.5617, 0.4384, 0.7465], ["Ti", 0.6375, 0.4588, 0.9348], ["Ti", 0.1827, 0.6851, 0.6945], ["Ti", 0.0072, 0.1642, 0.9373], ["O", 0.3698, 0.7169, 0.9598], ["O", 0.843, 0.6881, 0.6717], ["O", 0.5185, 0.0388, 0.6694], ["O", 0.3105, 0.3125, 0.7784], ["Ti", 0.3368, 0.5072, 0.6929], ["Be", 0.486, 0.785, 0.8407], ["O", 0.2778, 0.8359, 0.7207], ["Ti", 0.1966, 0.9279, 0.7965], ["O", 0.9701, 0.043, 0.7684]]}, "definitions": "The barrier for holes is the channel's valence edge less the insulator's, and that for electrons is the insulator's conduction edge less the channel's. By our own rule, the glass's valence edge passes over one filled level for every 20 anions, which in oxides usually puts it 0.2 to 0.7 eV under the highest, and with nitrogen can put it further. Its conduction edge passes over up to as many empty levels that are spread over fewer than ten atoms.", "run_times": ["r²SCAN and HSE06 on the channel's crystal (4 atoms): 11 s on 16 vCPUs (Intel Xeon).", "melt, quench and vibrations of the glass with PET-MAD, 6 runs (117 atoms): 2,431 to 4,009 s each on 4 vCPUs (AMD EPYC).", "r²SCAN relaxation of the glass in the DFT code, 6 runs (117 atoms): 171 to 417 s each on 16 vCPUs (AMD EPYC).", "levels of the glass in the DFT code, once with HSE06 and twice with dielectric-dependent PBE0, 6 runs (117 atoms): 434 to 1,098 s each on 16 vCPUs (AMD EPYC, Intel Xeon).", "melt and quench of the insulator on the channel with PET-MAD, 10 runs (294 atoms): 985 to 2,356 s each on 16 vCPUs (AMD EPYC, Intel Xeon).", "r²SCAN relaxation of the stack in the DFT code, 10 runs (384 atoms): 344 to 1,113 s each on 16 vCPUs (Intel Xeon)."]}